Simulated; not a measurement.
{"case": "B in place of Ge at the interface of PdGe(001) on Ge(111)", "method": "The results below are calculated by density functional theory, and not measured. Each follows the name of its functional. The learned potential PET-MAD relaxed 259 starting structures. From its lowest and displacements of the best, r²SCAN in our DFT code (PAW, 500 eV, Gaussian smearing of 0.1 eV) relaxed 28 to 0.02 eV/Å on a shifted 3×2 k-mesh, and gave the listed sites' values on 6×4. The slab has a dipole correction. Its two ends are held, at the distance that PET-MAD's relaxation or else the clean cell gave, unless r²SCAN's stress across it was over 0.3 GPa and so reset that. HSE06, also in our DFT code, ran on the whole cell at r²SCAN's structures. Its value is its difference from r²SCAN on 2×1, added to r²SCAN's. Taking that on 2×1 with another shift instead moves the energies and shifts that are given by up to 0.09 eV. For 5 of HSE06's sites our DFT code warned that a state with a gap or unpaired electrons might lie lower, which wasn't pursued. Band edges are the bulk crystal's in the same functional, placed in the cell by the potential at its atoms. A site has spin only where a moment is given. Nothing has spin–orbit coupling.", "check_against_measurements": "This method failed its check against measurements: r²SCAN missed 14 segregation and partition energies at silicides and germanides by 0.46 eV (root mean square), against 0.28 eV for guessing zero, though nearly all of those rest on one study each and about half weren't at equilibrium. Its shifts at the lowest site missed 22 measured changes in the effective barrier, mostly at unknown densities of dopant, by 0.26 eV, against 0.29 eV for guessing no change, and had the right sign for only 11 of the 15 that were 0.1 eV or more. No measurement tested the segregation energy from the semiconductor's interior, which site is lowest, the barriers themselves, or any value in HSE06 or at the lower density.", "numerical_checks": "In 24 cases at contacts, r²SCAN single points in VASP came within 0.08 eV of our DFT code's for one segregation energy each and any shift, and a finer k-mesh moved those by up to 0.04 eV. A longer search found no lower site for that energy but for a form of Se in Si that only a dense sheet can take. A slab thinner by a fifth moved four dopants' energies at one contact by up to 0.07 eV from the semiconductor's interior and 0.13 eV from the metal's.", "limits": "This is one ordered interface at 0 K, with one dopant atom in each cell. It has no steps, dislocations, vacancies, clusters or second phases, which can dominate a real sample, and nothing tests whether so much of the dopant would dissolve.", "interface": "Calculated figures here are r²SCAN's, unless another method is named. PdGe (MnP type, space group Pnma, with a = 5.78, b = 3.56 and c = 6.28 Å before straining) is laid with its (001) face on Ge(111), and its [1 0 0] direction along the semiconductor's [1 −1 0]. The semiconductor has r²SCAN's own lattice, and the contact is strained to fit it, by +4.2% along that direction and −2.3% across it. That leaves it under a mean tension of 1.7 GPa, which a relaxed film lacks. That stress lowers a dopant's energy inside the contact by about 0.05 eV for each 5 Å³ that it adds, and does the opposite for one that shrinks the crystal. This orientation was picked because it fits a small cell, and needn't be the one in which a real film grows. The Ge ends in a plane of 6 Ge. The next plane has 6 Ge, and the one over it 4 Pd. At the interface, 2 Ge lie off the contact's own sites, and are counted with it. The bonds from the semiconductor to the contact, up to 1.2 times the sum of the covalent radii, are 6 Ge–Ge of 2.43 to 2.52 Å. The slab has 30 Å of the semiconductor under 15 Å of the contact. The contact's far face is held on the strained crystal's sites, and is bare. Hydrogen closes every bond of the semiconductor's far face. The learned potential PET-MAD searched over where each crystal ends and how the two lie, with single atoms of Pd and Ge added or removed, and r²SCAN relaxed 10 of its lowest structures. The lowest of those was taken. Short anneals with that potential then found no lower arrangement of the same atoms. The search may have missed a lower structure, and kept only abrupt ones, so any mixing or further reaction of the two crystals is left out. The structure wasn't compared with a measured one.", "definitions": "The segregation energy is that of the cell with B on the lowest site found at the interface, less that with it on the lowest found in one side's interior, both in place of Ge. It is negative where the dopant prefers the interface, which reaches from about 4.8 Å under the boundary to 4.1 Å over it. The boundary is the height at which Ge, below, meets PdGe. The energies in sites count from that lowest site at the interface. Every cell is neutral and has one dopant, so in an interior too the dopants form a sheet. Its carriers can pass to the other side, 1 to 2 nm away, so that reference isn't a bulk crystal's at a set Fermi level. The shift is the doped cell's barrier for electrons less the clean cell's, from the electrostatic potential at the deep atoms of each side, so that it includes any band bending in the first 1 to 2 nm. The barrier for holes changes by as much the other way. A barrier lies between the Fermi level and a band edge of bulk Ge, and is negative where the Fermi level is in that band. B was also tried in place of Pd or as an interstitial, with DFT only where the potential put that near the lowest. Sites that replace different atoms are compared at the chemical potentials that the crystals Ge and PdGe set.", "warnings": ["HSE06 had a coarse k-mesh here, on which other contacts' shifts were up to about 0.1 eV off.", "There is no value at a lower density, so how far the results are from a lone dopant's is untested.", "Some of these results are doubtful; see the notes after them."], "dopant_density_in_1e14_per_cm2": 1.2, "segregation_energy_eV": {"from the interior of Ge": {"r2SCAN": -0.4, "HSE06": -0.54}, "from the interior of PdGe": {"r2SCAN": -0.95, "HSE06": -1.21}}, "electron_barrier_shift_eV": {"r2SCAN": 0.12, "HSE06": 0.15}, "lowest_site_at_the_interface": {"relaxed_in": "r2SCAN", "place": "the first atomic layer of Ge", "sort": "in place of Ge", "height_over_the_boundary_A": -1.3, "neighbours": "4 Ge at 2.11 to 2.15 Å", "replaces_atom": 118}, "partition_energy_eV": {"inside PdGe less inside Ge": {"r2SCAN": 0.55, "HSE06": 0.67}}, "barriers_eV": {"r2SCAN": {"clean": {"for electrons": 0.23, "for holes": 0.12}, "doped": {"for electrons": 0.35, "for holes": 0.0}}, "HSE06": {"clean": {"for electrons": 0.46, "for holes": 0.29}, "doped": {"for electrons": 0.61, "for holes": 0.14}}}, "sites": [{"relaxed_in": "r2SCAN", "place": "the interior of Ge", "sort": "in place of Ge", "height_over_the_boundary_A": -15.2, "neighbours": "4 Ge at 2.14 to 2.16 Å", "replaces_atom": 47, "counts_as_the_interface": false, "energy_eV": {"r2SCAN": 0.4, "HSE06": 0.54}, "raises_the_upper_ends_levels_against_the_lowers_by_eV": {"r2SCAN": -0.29}}, {"relaxed_in": "r2SCAN", "place": "the sixth atomic layer of Ge", "sort": "in place of Ge", "height_over_the_boundary_A": -8.6, "neighbours": "4 Ge at 2.14 to 2.16 Å", "replaces_atom": 81, "counts_as_the_interface": false, "energy_eV": {"r2SCAN": 0.31}, "raises_the_upper_ends_levels_against_the_lowers_by_eV": {"r2SCAN": -0.22}}, {"relaxed_in": "r2SCAN", "place": "the third atomic layer of Ge", "sort": "in place of Ge", "height_over_the_boundary_A": -4.5, "neighbours": "4 Ge at 2.11 to 2.15 Å", "replaces_atom": 104, "counts_as_the_interface": true, "energy_eV": {"r2SCAN": 0.15, "HSE06": 0.16}, "electron_barrier_shift_eV": {"r2SCAN": 0.19, "HSE06": 0.29}}, {"relaxed_in": "r2SCAN", "place": "the second atomic layer of Ge", "sort": "in place of Ge", "height_over_the_boundary_A": -2.1, "neighbours": "4 Ge at 2.11 to 2.15 Å", "replaces_atom": 105, "counts_as_the_interface": true, "energy_eV": {"r2SCAN": 0.04, "HSE06": 0.03}, "electron_barrier_shift_eV": {"r2SCAN": 0.15, "HSE06": 0.2}}, {"relaxed_in": "r2SCAN", "place": "the second atomic layer of Ge", "sort": "in place of Ge", "height_over_the_boundary_A": -2.1, "neighbours": "4 Ge at 2.13 to 2.15 Å", "replaces_atom": 109, "counts_as_the_interface": true, "energy_eV": {"r2SCAN": 0.17}, "electron_barrier_shift_eV": {"r2SCAN": 0.15}}, {"relaxed_in": "r2SCAN", "place": "the first atomic layer of Ge", "sort": "in place of Ge", "height_over_the_boundary_A": -1.3, "neighbours": "4 Ge at 2.11 to 2.15 Å", "replaces_atom": 118, "counts_as_the_interface": true, "energy_eV": {"r2SCAN": 0.0, "HSE06": 0.0}, "electron_barrier_shift_eV": {"r2SCAN": 0.12, "HSE06": 0.15}}, {"relaxed_in": "r2SCAN", "place": "the interior of PdGe", "sort": "in place of Ge", "height_over_the_boundary_A": 7.6, "neighbours": "6 Pd at 2.23 to 2.53 Å", "replaces_atom": 170, "counts_as_the_interface": false, "energy_eV": {"r2SCAN": 1.08}}, {"relaxed_in": "r2SCAN", "place": "the interior of PdGe", "sort": "in place of Ge", "height_over_the_boundary_A": 7.9, "neighbours": "5 Pd at 2.13 to 2.30 Å", "replaces_atom": 156, "moved_off_that_site_A": 0.5, "counts_as_the_interface": false, "energy_eV": {"r2SCAN": 0.95, "HSE06": 1.21}}], "change_in_an_electrons_potential_energy": {"about": "In r²SCAN, with the dopant on that lowest site: the median over the other atoms in slices of 4 Å, against the deep atoms of Ge.", "height_over_the_boundary_A": [-30, -26, -21, -18, -15, -10, -6, -2, 2, 6, 10, 14], "eV": [0.0, 0.0, 0.0, 0.0, 0.01, 0.02, 0.04, -0.02, -0.14, -0.13, -0.13, -0.12]}, "structures": {"about": "Cartesian positions in Å, both relaxed in r²SCAN. The doped one has the lowest site at the interface, and began from PET-MAD's relaxed structure. Atoms count from 1.", "cell": [[0.0, 6.9508, 0.0], [-12.0391, 0.0, 0.0], [0.0, 0.0, 61.9986]], "boundary_z": 39.52, "held_atoms": [1, 2, 7, 8, 13, 14, 19, 20, 25, 26, 31, 32, 37, 38, 39, 40, 41, 42, 160, 161, 163, 166, 174, 175, 177, 180, 188, 189, 191, 194, 202, 203, 205, 208], "clean": ["Ge -2.014 3.483 8.041", "Ge -0.007 4.641 8.821", "Ge -0.005 4.642 11.269", "Ge -10.038 5.800 12.089", "Ge -10.036 5.800 14.545", "Ge -8.030 0.006 15.365", "Ge -4.020 0.008 8.041", "Ge -2.014 1.166 8.821", "Ge -2.012 1.167 11.270", "Ge -0.005 2.324 12.089", "Ge -0.004 2.324 14.545", "Ge -10.036 3.482 15.365", "Ge -10.040 3.483 8.041", "Ge -8.033 4.641 8.821", "Ge -8.031 4.642 11.269", "Ge -6.025 5.800 12.089", "Ge -6.023 5.800 14.545", "Ge -4.017 0.006 15.365", "Ge -0.007 0.008 8.041", "Ge -10.040 1.166 8.821", "Ge -10.038 1.167 11.269", "Ge -8.031 2.324 12.089", "Ge -8.030 2.324 14.545", "Ge -6.023 3.482 15.365", "Ge -6.027 3.483 8.041", "Ge -4.020 4.642 8.821", "Ge -4.018 4.642 11.269", "Ge -2.012 5.800 12.089", "Ge -2.010 5.800 14.545", "Ge -0.004 0.006 15.365", "Ge -8.033 0.007 8.041", "Ge -6.027 1.166 8.821", "Ge -6.025 1.167 11.269", "Ge -4.018 2.324 12.089", "Ge -4.017 2.324 14.545", "Ge -2.010 3.482 15.365", "H -2.014 3.483 6.500", "H -4.020 0.008 6.500", "H -10.039 3.483 6.500", "H -0.007 0.008 6.500", "H -6.027 3.483 6.500", "H -8.033 0.007 6.500", "Ge -8.028 0.006 17.822", "Ge -6.021 1.164 18.643", "Ge -6.020 1.164 21.101", "Ge -4.014 2.322 21.922", "Ge -4.012 2.322 24.380", "Ge -2.004 3.479 25.197", "Ge -2.002 3.479 27.654", "Ge 0.004 4.634 28.481", "Ge 0.005 4.631 30.941", "Ge -10.038 5.798 31.770", "Ge -10.035 3.482 17.822", "Ge -8.028 4.639 18.643", "Ge -8.027 4.640 21.101", "Ge -6.019 5.796 21.921", "Ge -6.018 5.796 24.379", "Ge -4.011 0.004 25.200", "Ge -4.010 0.004 27.658", "Ge -2.006 1.165 28.481", "Ge -2.007 1.168 30.941", "Ge 0.013 2.306 31.756", "Ge -4.015 0.006 17.822", "Ge -2.009 1.164 18.643", "Ge -2.007 1.164 21.101", "Ge 0.000 2.321 21.921", "Ge 0.002 2.321 24.379", "Ge -10.031 3.479 25.200", "Ge -10.029 3.479 27.658", "Ge -8.026 4.641 28.481", "Ge -8.027 4.643 30.941", "Ge -6.006 5.782 31.756", "Ge -6.022 3.482 17.823", "Ge -4.015 4.639 18.642", "Ge -4.013 4.639 21.100", "Ge -2.007 5.797 21.920", "Ge -2.005 5.797 24.378", "Ge 0.000 0.003 25.202", "Ge 0.001 0.003 27.662", "Ge -10.027 1.159 28.473", "Ge -10.024 1.157 30.930", "Ge -8.020 2.324 31.745", "Ge -0.002 0.006 17.823", "Ge -10.034 1.164 18.642", "Ge -10.033 1.164 21.100", "Ge -8.026 2.322 21.920", "Ge -8.025 2.322 24.378", "Ge -6.019 3.479 25.202", "Ge -6.019 3.478 27.662", "Ge -4.008 4.635 28.473", "Ge -4.005 4.633 30.930", "Ge -2.001 5.800 31.745", "Ge -2.008 3.482 17.822", "Ge -0.002 4.639 18.643", "Ge 0.000 4.639 21.101", "Ge -10.033 5.797 21.922", "Ge -10.032 5.797 24.380", "Ge -8.024 0.004 25.197", "Ge -8.021 0.004 27.654", "Ge -6.016 1.159 28.481", "Ge -6.014 1.156 30.941", "Ge -4.019 2.323 31.770", "Ge -10.044 5.800 34.237", "Ge -8.002 0.001 34.972", "Ge -7.972 0.006 37.406", "Ge -6.016 1.117 38.404", "Ge -12.019 2.297 34.216", "Ge -10.020 3.476 35.035", "Ge -10.028 3.510 37.502", "Ge -8.069 4.721 38.389", "Ge -5.999 5.772 34.216", "Ge -4.001 0.001 35.035", "Ge -4.008 0.034 37.502", "Ge -2.049 1.245 38.389", "Ge -8.020 2.326 34.199", "Ge -6.042 3.467 35.100", "Ge -6.059 3.470 37.604", "Ge -3.971 4.622 38.174", "Ge -2.001 5.801 34.199", "Ge -0.023 -0.009 35.100", "Ge -0.039 -0.006 37.604", "Ge -9.991 1.147 38.174", "Ge -4.024 2.325 34.237", "Ge -1.983 3.477 34.972", "Ge -1.953 3.481 37.406", "Ge 0.004 4.593 38.404", "Pd -9.516 3.121 41.665", "Pd -7.870 0.491 42.195", "Ge -11.780 4.125 40.841", "Ge -10.158 1.315 43.276", "Pd -0.222 4.978 44.608", "Ge -9.840 4.219 43.993", "Pd -6.009 5.166 41.631", "Pd -4.597 2.411 42.196", "Ge -8.404 5.219 40.841", "Ge -7.149 3.073 42.799", "Pd -9.184 6.589 44.766", "Ge -6.809 5.960 43.988", "Pd 0.010 1.691 41.631", "Pd -10.616 5.886 42.196", "Ge -2.385 1.743 40.841", "Ge -9.845 0.797 40.574", "Ge -1.129 6.548 42.799", "Pd -3.165 3.113 44.766", "Ge -0.790 2.484 43.988", "Pd -3.496 6.597 41.665", "Pd -1.851 3.966 42.195", "Ge -5.760 0.649 40.841", "Ge -3.826 4.272 40.574", "Ge -4.138 4.790 43.276", "Pd -6.241 1.503 44.608", "Ge -3.820 0.743 43.993", "Pd -9.246 3.227 47.820", "Pd -7.772 0.627 48.549", "Pd -10.771 2.369 45.487", "Ge -11.709 4.006 47.106", "Ge -8.276 1.598 46.153", "Ge -10.190 1.365 49.270", "Pd -0.208 4.934 50.957", "Pd -9.267 3.209 54.044", "Pd -7.762 0.603 54.763", "Pd -10.760 2.326 51.637", "Ge -11.702 3.952 53.309", "Ge -9.830 4.197 50.207", "Ge -8.318 1.592 52.444", "Ge -10.197 1.346 55.499", "Pd -6.258 4.959 47.825", "Pd -4.731 2.373 48.552", "Pd -7.732 4.061 45.392", "Ge -8.663 5.679 47.114", "Ge -5.317 3.310 46.161", "Ge -7.171 3.092 49.279", "Pd -9.252 6.681 50.957", "Pd -6.257 4.947 54.044", "Pd -4.752 2.340 54.763", "Pd -7.749 4.072 51.629", "Ge -8.692 5.690 53.309", "Ge -6.825 5.946 50.207", "Ge -5.311 3.329 52.445", "Ge -7.188 3.083 55.499", "Pd -0.239 1.483 47.824", "Pd -10.751 5.848 48.552", "Pd -1.713 0.586 45.392", "Ge -2.644 2.203 47.114", "Ge -11.337 6.785 46.161", "Ge -1.151 6.567 49.279", "Pd -3.232 3.205 50.957", "Pd -0.237 1.471 54.044", "Pd -10.772 5.816 54.763", "Pd -1.729 0.596 51.629", "Ge -2.673 2.215 53.309", "Ge -0.805 2.470 50.207", "Ge -11.331 6.804 52.445", "Ge -1.168 6.559 55.499", "Pd -3.227 6.702 47.820", "Pd -1.753 4.102 48.549", "Pd -4.751 5.844 45.487", "Ge -5.689 0.531 47.106", "Ge -2.257 5.074 46.153", "Ge -4.170 4.841 49.270", "Pd -6.227 1.458 50.957", "Pd -3.247 6.685 54.044", "Pd -1.742 4.078 54.763", "Pd -4.740 5.801 51.637", "Ge -5.683 0.477 53.309", "Ge -3.811 0.721 50.207", "Ge -2.298 5.068 52.444", "Ge -4.178 4.821 55.499"], "doped": ["Ge -2.014 3.483 8.180", "Ge -0.007 4.641 8.960", "Ge -0.004 4.638 11.410", "Ge -10.036 5.794 12.230", "Ge -10.033 5.791 14.688", "Ge -8.026 -0.003 15.509", "Ge -4.020 0.008 8.180", "Ge -2.014 1.166 8.960", "Ge -2.011 1.162 11.410", "Ge -0.004 2.319 12.231", "Ge -0.001 2.315 14.688", "Ge -10.033 3.472 15.509", "Ge -10.040 3.483 8.180", "Ge -8.033 4.641 8.960", "Ge -8.030 4.638 11.410", "Ge -6.023 5.795 12.230", "Ge -6.020 5.791 14.687", "Ge -4.013 -0.003 15.509", "Ge -0.007 0.008 8.180", "Ge -10.040 1.166 8.960", "Ge -10.037 1.162 11.410", "Ge -8.030 2.319 12.231", "Ge -8.027 2.315 14.688", "Ge -6.020 3.472 15.509", "Ge -6.027 3.483 8.179", "Ge -4.020 4.642 8.959", "Ge -4.017 4.638 11.409", "Ge -2.010 5.794 12.230", "Ge -2.007 5.791 14.687", "Ge -0.001 -0.003 15.509", "Ge -8.033 0.007 8.180", "Ge -6.027 1.166 8.959", "Ge -6.024 1.162 11.409", "Ge -4.017 2.319 12.230", "Ge -4.014 2.315 14.688", "Ge -2.007 3.472 15.509", "H -2.014 3.483 6.639", "H -4.020 0.008 6.639", "H -10.039 3.483 6.639", "H -0.007 0.008 6.639", "H -6.027 3.483 6.638", "H -8.033 0.007 6.639", "Ge -8.024 -0.007 17.967", "Ge -6.017 1.150 18.789", "Ge -6.014 1.146 21.248", "Ge -4.007 2.303 22.071", "Ge -4.005 2.299 24.531", "Ge -1.996 3.456 25.347", "Ge -1.993 3.451 27.804", "Ge 0.012 4.606 28.631", "Ge 0.013 4.600 31.091", "Ge -10.029 5.770 31.913", "Ge -10.030 3.469 17.968", "Ge -8.023 4.626 18.790", "Ge -8.021 4.622 21.250", "Ge -6.014 5.779 22.072", "Ge -6.011 5.776 24.532", "Ge -4.003 -0.020 25.355", "Ge -4.001 -0.026 27.815", "Ge -1.997 1.138 28.636", "Ge -1.998 1.133 31.097", "Ge 0.009 2.285 31.932", "Ge -4.011 -0.007 17.968", "Ge -2.004 1.150 18.789", "Ge -2.001 1.147 21.249", "Ge 0.006 2.302 22.070", "Ge 0.010 2.298 24.529", "Ge -10.023 3.456 25.349", "Ge -10.021 3.453 27.808", "Ge -8.017 4.613 28.632", "Ge -8.016 4.612 31.091", "Ge -5.994 5.750 31.899", "Ge -6.017 3.469 17.968", "Ge -4.010 4.626 18.791", "Ge -4.007 4.622 21.251", "Ge -2.000 5.779 22.071", "Ge -1.997 5.776 24.531", "Ge 0.009 -0.018 25.357", "Ge 0.011 -0.022 27.820", "Ge -10.020 1.139 28.640", "Ge -10.018 1.140 31.104", "Ge -8.000 2.298 31.913", "Ge 0.002 -0.007 17.968", "Ge -10.030 1.150 18.789", "Ge -10.027 1.146 21.248", "Ge -8.020 2.303 22.069", "Ge -8.018 2.300 24.528", "Ge -6.012 3.456 25.351", "Ge -6.010 3.452 27.811", "Ge -3.999 4.601 28.629", "Ge -3.995 4.587 31.087", "Ge -1.993 5.762 31.892", "Ge -2.004 3.469 17.968", "Ge 0.003 4.625 18.790", "Ge 0.006 4.622 21.249", "Ge -10.027 5.779 22.072", "Ge -10.025 5.776 24.532", "Ge -8.018 -0.017 25.353", "Ge -8.016 -0.020 27.813", "Ge -6.007 1.133 28.633", "Ge -6.003 1.124 31.092", "Ge -4.008 2.274 31.940", "Ge -10.032 5.772 34.374", "Ge -7.979 -0.041 35.101", "Ge -7.929 -0.017 37.534", "Ge -5.915 1.080 38.435", "Ge -12.035 2.279 34.400", "Ge -10.005 3.446 35.165", "Ge -10.015 3.501 37.627", "Ge -7.956 4.657 38.483", "Ge -5.971 5.730 34.352", "Ge -3.986 -0.071 35.238", "Ge -4.005 -0.346 37.719", "Ge -2.139 1.163 38.442", "Ge -7.984 2.300 34.374", "Ge -5.996 3.445 35.274", "Ge -5.768 3.521 37.781", "B -3.967 4.541 38.314", "Ge -2.005 5.752 34.343", "Ge -0.023 -0.046 35.222", "Ge -0.064 -0.029 37.717", "Ge -9.987 1.116 38.229", "Ge -4.010 2.259 34.412", "Ge -2.008 3.449 35.182", "Ge -2.223 3.526 37.631", "Ge -0.075 4.540 38.461", "Pd -9.539 3.134 41.683", "Pd -7.870 0.515 42.234", "Ge -11.814 4.155 40.886", "Ge -10.170 1.319 43.293", "Pd -0.241 4.994 44.611", "Ge -9.849 4.229 44.017", "Pd -6.014 5.173 41.619", "Pd -4.562 2.450 42.146", "Ge -8.426 5.249 40.906", "Ge -7.151 3.083 42.792", "Pd -9.192 6.596 44.784", "Ge -6.812 5.972 43.996", "Pd -0.004 1.705 41.649", "Pd -10.626 5.890 42.235", "Ge -2.397 1.763 40.884", "Ge -9.854 0.794 40.627", "Ge -1.152 6.549 42.789", "Pd -3.188 3.134 44.768", "Ge -0.822 2.517 43.983", "Pd -3.515 6.594 41.644", "Pd -1.919 3.982 42.166", "Ge -5.777 0.673 40.865", "Ge -3.880 4.356 40.414", "Ge -4.158 4.792 43.248", "Pd -6.242 1.525 44.609", "Ge -3.829 0.772 43.971", "Pd -9.251 3.233 47.812", "Pd -7.770 0.637 48.549", "Pd -10.795 2.381 45.480", "Ge -11.720 4.016 47.107", "Ge -8.281 1.606 46.155", "Ge -10.194 1.371 49.266", "Pd -0.216 4.936 50.959", "Pd -9.267 3.209 54.044", "Pd -7.762 0.603 54.763", "Pd -10.763 2.330 51.632", "Ge -11.702 3.952 53.309", "Ge -9.836 4.203 50.206", "Ge -8.320 1.594 52.444", "Ge -10.197 1.346 55.499", "Pd -6.259 4.969 47.815", "Pd -4.739 2.378 48.551", "Pd -7.732 4.066 45.388", "Ge -8.666 5.686 47.121", "Ge -5.323 3.321 46.164", "Ge -7.176 3.101 49.278", "Pd -9.252 6.686 50.955", "Pd -6.257 4.947 54.044", "Pd -4.752 2.340 54.763", "Pd -7.753 4.075 51.625", "Ge -8.692 5.690 53.309", "Ge -6.826 5.950 50.205", "Ge -5.310 3.329 52.446", "Ge -7.187 3.083 55.499", "Pd -0.249 1.488 47.818", "Pd -10.758 5.854 48.554", "Pd -1.725 0.597 45.377", "Ge -2.652 2.213 47.109", "Ge -11.349 6.793 46.163", "Ge -1.158 6.574 49.280", "Pd -3.234 3.209 50.954", "Pd -0.237 1.471 54.044", "Pd -10.772 5.816 54.763", "Pd -1.731 0.599 51.627", "Ge -2.673 2.215 53.309", "Ge -0.809 2.474 50.203", "Ge -11.329 6.804 52.445", "Ge -1.168 6.559 55.499", "Pd -3.233 6.714 47.814", "Pd -1.761 4.111 48.547", "Pd -4.743 5.858 45.464", "Ge -5.690 0.537 47.098", "Ge -2.267 5.086 46.152", "Ge -4.174 4.849 49.270", "Pd -6.233 1.463 50.959", "Pd -3.247 6.685 54.044", "Pd -1.742 4.078 54.763", "Pd -4.742 5.806 51.634", "Ge -5.683 0.477 53.309", "Ge -3.816 0.728 50.207", "Ge -2.302 5.069 52.444", "Ge -4.178 4.821 55.499"]}, "notes_on_the_results": {"warnings": ["In r²SCAN the Fermi level of the doped cell lies at or past a band edge of Ge. Carriers then limit the shift, which depends on the method's gap and the slab's thickness."]}, "run_times": ["r²SCAN relaxation in our DFT code (208 atoms): 1,014 s on 16 vCPUs (AMD EPYC).", "search of the dopant's sites with the learned potential PET-MAD (208 atoms): 1,047 s on 16 vCPUs (AMD EPYC).", "r²SCAN relaxation in our DFT code, 28 runs (208 to 209 atoms): 434 to 893 s each on 32 vCPUs (AMD EPYC).", "r²SCAN single point in our DFT code, 14 runs (2 to 208 atoms): 5 to 341 s each on 16 vCPUs (AMD EPYC, Intel Xeon).", "r²SCAN single point in our DFT code, 12 runs (208 atoms): 269 to 521 s each on 32 vCPUs (AMD EPYC).", "HSE06 single point in our DFT code, 12 runs (208 atoms): 276 to 380 s each on 32 vCPUs (AMD EPYC).", "r²SCAN band edges of a bulk crystal in our DFT code, 2 runs (2 atoms): 6 to 7 s each on 16 vCPUs (AMD EPYC).", "HSE06 band edges of a bulk crystal in our DFT code (2 atoms): 9 s on 16 vCPUs (AMD EPYC)."]}